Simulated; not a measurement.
{"formula": "MgZnAl", "space_group": "Imma", "property": "orbital make-up of the electronic states", "method": {"name": "r²SCAN, with Löwdin's projections of the states", "program": "our DFT code", "known_error": "In our tests on 61 crystals, our DFT code and VASP agreed within 0.05 eV on a centre and 1 point on a share nine times in ten, but another choice of orbitals often changes a share by 10 to 60% of itself, and typically moves a centre by 0.1 eV, or by 0.3 for an early metal's d and 0.7 for a metal's p."}, "notes": ["Our DFT code projects the states on free atoms' orbitals, made orthogonal by Löwdin's method, and our own script averages over energy, so counts and shares are approximate.", "A shell's centre is the mean energy of the middle 80% of its filled states, over all its element's atoms, and its marks are the means around their 10% and 90% points. Its count includes its share of the bonds, so a formally empty shell has one too.", "In our tests against measurement (in arXiv:1505.05245 and arXiv:2007.11150), r²SCAN put the d states of Zn and Cd 1.6 to 3.2 eV too high.", "Energies are from the Fermi level, and states are counted down to −17 eV. A shell may have gaps between its marks, so its centre is a mean and needn't be a level. Weight in a distant band can pull a mark far out, and the centre too.", "Densities of states are of both spins, and are converged to about 5%, except beside narrow peaks and in dips. Those at the Fermi level are averaged over about 0.1 eV, so beside a steep edge they take in its tail."], "caution": "Some of these results are doubtful; see the notes after them.", "structure": {"cell": {"a": 5.208, "b": 5.437, "c": 7.32}, "sites": [["Mg", "4e", 0, 0.25, 0.6228], ["Zn", "4c", 0.25, 0.25, 0.25], ["Al", "4a", 0, 0, 0]], "relaxed_in": "r²SCAN", "starting_structure": "a calculated one from the Alexandria database"}, "values": {"filled_shells": {"Zn 3d": {"electrons_per_atom": 9.9, "centre_eV": -8.05, "lower_mark_eV": -8.4, "upper_mark_eV": -7.7}, "Al 3p": {"electrons_per_atom": 3.2, "centre_eV": -3.85, "lower_mark_eV": -7.8, "upper_mark_eV": -1.0}}, "states_at_the_fermi_level_per_eV_per_atom": 0.36, "mean_states_per_eV_per_atom_in_ranges_from_the_fermi_level": {"−1.5 to 0 eV": 0.29, "−0.3 to 0 eV": 0.33, "0 to 0.3 eV": 0.38, "0 to 1.5 eV": 0.36}, "shares_at_the_fermi_level_percent": {"Al 3p": 32, "Zn 3d": 1, "the rest": 67}, "states_at_the_fermi_level_per_eV_per_atom_of_its_element": {"Zn 3d": 0.013, "Al 3p": 0.34}}, "ground_state": {"method": "r²SCAN", "program": "our DFT code", "energy_above_hull_meV_per_atom": 31, "magnetic_order": "none"}, "notes_on_the_results": {"notes": ["Within 1.5 eV of the Fermi level the density of states, per eV and atom and averaged over about 0.1 eV, is highest (0.39) at +0.50 eV. Within 1.5 eV of the Fermi level it is lowest (0.21) at −1.10 eV.", "The rest of the states lies in shells that aren't named, such as most elements' outer s, or in no orbital, as between the atoms. At the Fermi level it is so large that the named shells are a poor description. Most metals' empty p shells aren't projected on, so their neighbours' counts and shares take in part of that weight.", "The remaining notes are on the crystal's structure and ground state.", "Another structure of this formula, one built by analogy with a form of CaAuAl, in space group Pnma, lies 27 meV per atom below the crystal."]}, "run_times": {"this_property": ["Our DFT code, r²SCAN single point with density of states (6 atoms, 10×10×10 k-mesh, 18×18×18 k-mesh for the density of states): 17 s on 16 vCPUs (Intel Xeon)."]}}